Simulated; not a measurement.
{"material": "amorphous SiO₂/largely crystalline HfO₂ with an oxide layer of 75% Y and 25% Rb", "family": "dipole layers between amorphous silica and largely crystalline hafnia", "design": {"dopant": "Y", "codopant": "Rb", "share": 25}, "added_cations_1e14_per_cm2": {"Rb": 1.81, "Y": 5.44}, "method": "Learned potentials made this structure. NEP89 quenched the two films, and PET-MAD relaxed them, and then, with every mass set to 25 u, melted the middle of the stack at 5000 K, held it at 3200 K for 4.5 ps, cooled it to 1400 K in 9 ps and then to 100 K, and relaxed it. r²SCAN in our DFT code at 500 eV (PAW, Γ point, dipole correction) then relaxed it for up to 12 steps, towards 0.12 eV/Å. Atoms tagged 0 stayed where the potentials put them, and those tagged 2 moved as one body. The undoped stacks' and crystalline oxides' values were calculated beforehand in our DFT code, with the same PAW files. A threshold shift is the vacuum step of a blank, which is the same stack with a layer of HfO₂, less this stack's.", "check_against_measurements": {"summary": "This method missed its check against measured shifts twice. At first, against the stack with no layer, only three of La, Al, Y, Mg and Sc had the right sign, where four were asked. The blank was brought in after that, and Ti, Ta, Sr and three lanthanides were tried, the last with Y standing in for them in the melt. Differences between layers were then 0.32 V off (root mean square), where 0.25 was allowed and predicting no change gives 0.44. Against the blank, ten of the 11 shifts were too negative, and two of the three measured as positive weren't reproduced. The most negative shift was about twice the largest reported for it, and for the four new elements with negative measured shifts, differences were no better than predicting none. So the check supports a large change's direction, and not its size. Most measured doses are unknown, and two values are inferred from abstracts. The other elements, and the gap, thickness and energy, are unchecked.", "properties": {"threshold shift": {"bar": "missed, with differences between layers 0.32 V off, where 0.25 was allowed and predicting no change gives 0.44, and two of three measured positive shifts not reproduced", "least_change_taken_as_resolved": "0.75 V"}}}, "limits": "There is no silicon channel, gate metal or fixed charge, and the layer was put at the interface by hand. The potentials have no explicit long-range electrostatics. PET-MAD's energies favour large dipoles more than r²SCAN's do, so it probably exaggerates differences between layers. The slab's free faces can set its gap. The melt's height is fixed by an assumed volume for each oxide, which the added thickness mostly repeats.", "zero_of_the_shifts": "The blank only adds HfO₂ to HfO₂, which should shift nothing, yet its vacuum step lies 0.26 ± 0.05 V from that of the stack with no layer, for an unknown cause. So the zero of these shifts is unsure by about that much, and those from the blank were mostly more negative than the measured ones.", "cells": 125, "threshold_shift_V": {"mean": -1.014, "standard_error": 0.09}, "added_thickness_angstrom": {"mean": 2.66, "standard_error": 0.024}, "slab_gap_r2SCAN_plus_HSE06_opening_eV": {"mean": 4.774, "standard_error": 0.054}, "energy_per_cation_from_crystalline_oxide_eV": {"mean": -0.512, "standard_error": 0.033}, "single_cells_shifts_V": [-0.72, -0.71, -0.6, -1.57, -1.7, -0.66, -1.46, -3.4, -0.55, -0.61, -0.56, -0.34, -1.24, -1.1, -0.04, -1.14, -2.68, 0.02, -0.21, -0.7, -2.9, 0.11, -2.34, -0.29, 0.26, -3.37, -1.92, -1.9, -1.44, -0.63, -1.94, -1.6, 0.44, -0.96, -0.52, -1.63, -3.52, -0.66, -1.44, -0.87, -0.6, -2.07, -1.77, -1.26, -2.63, -0.58, -0.01, -0.45, -1.28, -1.93, -1.28, -0.74, -2.21, -0.71, -0.06, -1.17, -1.38, -0.39, -1.75, -0.36, -0.17, -0.74, 0.76, 0.42, -2.02, -0.38, -0.54, 0.5, -0.52, 1.86, -0.95, -1.27, -2.44, -2.1, -0.72, -0.5, -0.62, -0.19, -0.7, -2.96, -0.72, -1.77, -2.0, -1.73, 0.51, -1.37, -3.36, -0.8, -1.75, 0.66, 0.21, -0.05, -2.08, -0.8, -0.28, -0.47, -1.58, -0.89, -3.42, -1.07, -1.08, -0.21, -1.14, -1.56, -1.59, -3.18, -1.27, -0.6, -0.85, -0.97, -0.48, 0.44, -1.18, -0.32, -0.46, 0.76, -0.71, -3.04, 0.05, -0.08, -2.31, -1.2, -0.26, -0.3, 0.61], "report": "Means over 125 cells, each ± its standard error. Learned potentials melted, quenched and relaxed them, and r²SCAN relaxed their middles further.\nLeft out: 2 because an atom of the melt reached an outer face; 1 because the gap was under 0.2 eV.\nThreshold shift from the blank: −1.01 ± 0.09 V. Single cells scatter by 1.01 V, with quartiles of −1.60, −0.80 and −0.38 V.\nThat is a dipole of −0.37 ± 0.03 D for each added cation, counted positive where the hafnia's side is positive.\nFrom the stack with no layer, the shift would be −0.75 ± 0.10 V. The check against measurements didn't settle which zero is better.\nFormal ionic charges on the same atoms, with no electronic screening, would give −1.43 ± 0.35 V from the blank.\nIn 4 of the cells, HSE06 at fixed atoms moves the shift by −0.00 ± 0.02 V. That isn't included.\nNo measured shift was compared for Rb.\nMeasured with Y alone, in other stacks: −0.14 V for 0.1 nm of its oxide, and −0.22 V for 0.7 nm (Zheng et al., IEEE Transactions on Electron Devices, 2022).\nRb: effective coordination number 6.5, with Rb–O bonds of 2.99 Å. Of its oxygens, 73% also bind Si and 34% Hf. Its depths have a standard deviation of 2.1 Å.\nY: effective coordination number 5.1, with Y–O bonds of 2.25 Å. Of its oxygens, 42% also bind Si and 62% Hf. Its depths have a standard deviation of 2.0 Å.\nAgainst the stack with no layer, Si–O–Si bridges change by −1.5 ± 0.2 a cell, and oxygens on just one Si by +3.1 ± 0.3. Against the blank, whose HfO₂ itself opens about two bridges, they change by +0.6 ± 0.2 and −1.0 ± 0.3.\nThickness added to the stack with no layer: +2.66 ± 0.02 Å. The melt was held 2.75 Å taller, by an assumed 37.9 Å³ for each added cation with its oxygen, so this thickness mostly repeats an input.\nGap of the whole slab: 4.77 ± 0.05 eV, against 5.10 in the blank. It is r²SCAN's mean of 3.80 eV, plus the 0.98 eV that HSE06 adds in 4 of the cells.\nIn r²SCAN the highest filled state lies 95% on O, with 34% in the two unmelted outer layers. In r²SCAN the lowest empty state lies 52% on O, 30% on Hf, 10% on Si, 5% on Y, with 56% in the two unmelted outer layers. A state's shares are as our DFT code divides it among the atoms, and another division would give other shares.\nEnergy to take in a cation from Rb₂O (space group 225, relaxed in r²SCAN in VASP) and Y₂O₃ (space group 206, relaxed in r²SCAN in VASP): −0.51 ± 0.03 eV. It includes what the fast quench leaves in the glass.\nr²SCAN's root mean square force on the melted atoms was 0.26 eV/Å before it relaxed them. The largest force left in a cell has a median of 0.10 eV/Å, and is at most 2.16.", "run_times": ["melt and quench of 2 cells with the learned potential PET-MAD, 64 runs (162 atoms): 2,376 to 4,956 s each on 4 vCPUs (AMD EPYC, Intel Xeon).", "r²SCAN relaxation in our DFT code, 126 runs (162 atoms): 130 to 880 s each on 16 vCPUs (AMD EPYC, Intel Xeon).", "HSE06 single point in our DFT code, 4 runs (162 atoms): 788 to 1,684 s each on 16 vCPUs (Intel Xeon)."]}